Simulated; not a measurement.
{"formula": "Hg(NH2)Cl", "space_group": "Pmma", "property": "Seebeck coefficient against doping and temperature", "of": {"carriers": "electrons"}, "method": {"name": "Boltzmann equation at a constant relaxation time, on r²SCAN's bands with spin–orbit coupling and without rVV10", "program": "The DFT code and BoltzTraP2 26.3.1", "known_error": "In our only tests with gaps over 1 eV in r²SCAN, on three oxides and TiCoSb, whose gaps reach 2.2 eV, it fell short of all 14 measured coefficients, typically by a third."}, "notes": ["BoltzTraP2 interpolated the bands from 266 k-points that symmetry leaves distinct, and misses further points near the edges by about 1 meV.", "Each mass is that of one parabolic band with as many electrons and the same conductivity or Seebeck coefficient.", "The values without an axis are for grains of all orientations side by side.", "While one sign of carrier conducts, the coefficient depends on how the relaxation time changes with energy, and not on its length. The second set of values has scattering in proportion to the density of states, which in doped crystals missed measurements by more, nearly always falling short, and sometimes had the wrong sign.", "The highest power factor is sought among the dopings of 10¹⁷ to 10²¹ per cm³ that give the coefficient the carriers' own sign, and leave the Fermi level within 0.5 eV of the gap.", "Doping only moves the Fermi level in the static crystal's bands, which is crude at 10²¹ per cm³. Phonon drag and polarons are left out, and whether the crystal can be so doped or so heated isn't calculated.", "The remaining notes are on the crystal's structure and ground state.", "The gap in r²SCAN+rVV10 is typically 20 to 30% too narrow, by our tests."], "caution": "Some of these results are doubtful; see the notes after them.", "structure": {"cell": {"a": 6.742, "b": 4.363, "c": 5.079}, "sites": [["Hg", "2a", 0, 0, 0], ["N", "2e", 0.25, 0, 0.2395], ["H", "4k", 0.25, 0.1875, 0.3613], ["Cl", "2f", 0.25, 0.5, 0.7226]], "relaxed_in": "r²SCAN+rVV10", "starting_structure": "a calculated one from the Materials Project"}, "values": {"net_doping_per_cm3": [1e+18, 1e+19, 1e+20, 1e+21], "seebeck_coefficient_microvolt_per_K": {"300 K": [-428, -235, -80, null], "600 K": [-517, -320, -140, null], "900 K": [-569, -371, -184, null]}, "seebeck_coefficient_with_scattering_by_density_of_states_microvolt_per_K": {"300 K": [-380, -193, -55, null], "600 K": [-471, -276, -105, null], "900 K": [-522, -325, -142, null]}, "seebeck_coefficient_by_axis_microvolt_per_K": {"a": {"300 K": [-427, -234, -80, null], "600 K": [-516, -319, -140, null], "900 K": [-568, -371, -183, null]}, "b": {"300 K": [-429, -236, -81, null], "600 K": [-518, -322, -142, null], "900 K": [-570, -373, -185, null]}, "c": {"300 K": [-428, -235, -80, null], "600 K": [-517, -320, -140, null], "900 K": [-568, -371, -183, null]}}, "conductivity_over_relaxation_time_1e18_per_ohm_m_s": {"300 K": [0.048, 0.48, 4.8, null], "600 K": [0.048, 0.48, 4.7, null], "900 K": [0.047, 0.47, 4.6, null]}, "conductivity_over_relaxation_time_by_axis_1e18_per_ohm_m_s": {"a": {"300 K": [0.067, 0.67, 6.5, null], "600 K": [0.066, 0.65, 6.4, null], "900 K": [0.064, 0.64, 6.3, null]}, "b": {"300 K": [0.037, 0.37, 3.7, null], "600 K": [0.037, 0.37, 3.7, null], "900 K": [0.036, 0.36, 3.6, null]}, "c": {"300 K": [0.041, 0.41, 4.1, null], "600 K": [0.041, 0.41, 4.0, null], "900 K": [0.04, 0.4, 4.0, null]}}, "fermi_level_above_the_conduction_band_bottom_eV": {"300 K": [-0.06, 0.0, 0.12, null], "600 K": [-0.18, -0.06, 0.11, null], "900 K": [-0.32, -0.14, 0.08, null]}, "conductivity_mass_in_electron_masses": {"300 K": [0.58, 0.58, 0.59, null], "600 K": [0.59, 0.59, 0.6, null], "900 K": [0.6, 0.6, 0.61, null]}, "seebeck_mass_in_electron_masses": {"300 K": [0.6, 0.6, 0.6, null], "600 K": [0.6, 0.6, 0.6, null], "900 K": [0.6, 0.6, 0.6, null]}, "highest_power_factor_over_relaxation_time_1e10_W_per_m_K2_s": {"300 K": 3.4, "600 K": 9.3, "900 K": 16}, "doping_at_that_power_factor_per_cm3": {"300 K": 4e+19, "600 K": 1e+20, "900 K": 2e+20}, "seebeck_coefficient_at_that_power_factor_microvolt_per_K": {"300 K": -133, "600 K": -135, "900 K": -140}, "gap_of_these_bands_eV": 2.96}, "ground_state": {"method": "r²SCAN+rVV10", "program": "dft", "energy_above_hull_meV_per_atom": 124, "magnetic_order": "none"}, "notes_on_the_results": {"notes": ["The bands have a gap of 2.96 eV, against a gap of 2.98 eV without spin–orbit coupling.", "Within 0.3 eV of their bottom, the conduction bands have minima at Γ (one valley).", "A null Seebeck coefficient at one doping is where the Fermi level would lie over 0.5 eV beyond the gap, which wasn't calculated."]}, "run_times": {"this_property": ["r²SCAN single point, 2 runs (10 atoms): 8 s (72 k-points) and 14 s (240 k-points) on 4 vCPUs (Intel Xeon).", "r²SCAN single point with band energies, 2 runs (10 atoms, 72 k-points): 6 s (bands at 16 k-points) and 16 s (bands at 103 k-points) on 4 vCPUs.", "r²SCAN+SOC single point with band energies, 3 runs (10 atoms, 72 k-points): from 9 s (bands at 54 k-points) to 14 s (bands at 168 k-points) on 16 vCPUs (Intel Xeon), summing to 36 s.", "BoltzTraP2, band interpolation and Boltzmann transport (10 atoms, 7 bands, 266 irreducible k-points): 5 s on 4 vCPUs (AMD EPYC).", "BoltzTraP2, band interpolation and search for valleys (10 atoms, 7 bands, 266 irreducible k-points): 3 s on 4 vCPUs (AMD EPYC).", "Together these used 13 vCPU-minutes."]}}